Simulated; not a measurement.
{"material": "amorphous SiO₂/largely crystalline HfO₂ with an oxide layer of 75% Sn and 25% Ti", "family": "dipole layers between amorphous silica and largely crystalline hafnia", "design": {"dopant": "Ti", "codopant": "Sn", "share": 75}, "added_cations_1e14_per_cm2": {"Sn": 5.44, "Ti": 1.81}, "method": "Learned potentials made this structure. NEP89 quenched the two films, and PET-MAD relaxed them, and then, with every mass set to 25 u, melted the middle of the stack at 5000 K, held it at 3200 K for 4.5 ps, cooled it to 1400 K in 9 ps and then to 100 K, and relaxed it. r²SCAN at 500 eV (PAW, Γ point, dipole correction) then relaxed it for up to 12 steps, towards 0.12 eV/Å. Atoms tagged 0 stayed where the potentials put them, and those tagged 2 moved as one body. The undoped stacks' and crystalline oxides' values were calculated beforehand in the DFT code, with the same PAW files. A threshold shift is the vacuum step of a blank, which is the same stack with a layer of HfO₂, less this stack's.", "check_against_measurements": "This method missed its check: for six elements, differences between mean shifts were 0.32 V off, where 0.25 was allowed and predicting no change gives 0.44. That supports a large change's direction, and not its size. The other quantities are unchecked. No measured shift was compared for Sn. Measured with Ti alone, in other stacks: about +0.25 V for 1 nm of its oxide (Maeng et al., Applied Physics Letters 96, 082905, 2010).", "limits": "There is no silicon channel, gate metal or fixed charge, and the layer was put at the interface by hand. The potentials have no explicit long-range electrostatics. PET-MAD's energies favour large dipoles more than r²SCAN's do, so it probably exaggerates differences between layers. The slab's free faces can set its gap. The melt's height is fixed by an assumed volume for each oxide, which the added thickness mostly repeats.", "note": "This is one small glass. Its step scatters from glass to glass by 0.6 to 1.2 V, depending on the layer, so only the mean of many is a prediction. A state's shares are as the DFT code divides it among the atoms, and another division would give other shares.", "zero_of_the_shifts": "The blank only adds HfO₂ to HfO₂, which should shift nothing, yet its vacuum step lies 0.26 ± 0.05 V from that of the stack with no layer, for an unknown cause. So the zero of these shifts is unsure by about that much, and those from the blank were mostly more negative than the measured ones. This layer's mean shift is negative from the blank and positive from the stack with no layer, so the calculation doesn't show which way it moves a threshold.", "threshold_shift_of_all_cells_V": {"mean": -0.177, "standard_error": 0.064, "cells": 120, "mean_from_the_stack_with_no_layer": 0.059}, "r2SCAN": {"vacuum_step_hafnia_less_silica_eV": -0.448, "slab_gap_eV": 2.502, "highest_filled_state_shares": {"O": 0.94, "Si": 0.0, "Hf": 0.06, "Ti": 0.0, "Sn": 0.0}, "lowest_empty_state_shares": {"O": 0.59, "Si": 0.01, "Hf": 0.04, "Ti": 0.03, "Sn": 0.34}, "threshold_shift_V": -0.326, "largest_force_left_eV_per_angstrom": 0.106, "dopants": {"Sn": {"effective_coordination_number": 4.96, "oxygen_bond_angstrom": 2.024, "share_of_its_oxygens_on_Si": 0.27, "share_of_its_oxygens_on_Hf": 0.59}, "Ti": {"effective_coordination_number": 4.44, "oxygen_bond_angstrom": 1.87, "share_of_its_oxygens_on_Si": 0.5, "share_of_its_oxygens_on_Hf": 0.4}}, "Si_O_Si_bridges": 42, "oxygens_on_one_Si": 12, "O_O_bonds": 0}, "structure_from_the_learned_potentials": {"cell_angstrom": [10.5, 10.5, 29.0], "elements": "O O O O O O Si O O O O Si O Si O O O O O O Si Si O O O Si O O Si Si O O Si O O O Si Si O O O Si O Si O Si O O O O O Si Si Si O O Si Si O Si O Si O Si O O O Si O O O Si O O O Hf O O O Hf Hf Hf O O O Hf Hf O O O O O O O O O O O Hf O O Hf O Hf O Hf O O Hf Hf O O Hf O O Hf Hf Hf O O O O O Hf Hf Hf O O O O O O Hf O O O Hf Hf O O Hf Hf O O O O Ti Sn Sn Sn O O O Ti Sn O O Sn O O O O O O O O Sn O", "tags": "100011010110110101000100011010111101001101001011100110001101101100100010121122221211212212122221111112212112212121122112222121111212211211122212111111111111111111111111", "positions_angstrom": [[0.108, 5.477, 12.796], [0.661, 9.747, 8.057], [6.392, 0.08, 5.792], [7.056, 6.276, 7.682], [5.76, 5.929, 18.438], [6.644, 4.316, 9.547], [3.548, 4.322, 8.304], [1.252, 0.024, 13.206], [1.014, 5.761, 5.434], [1.459, 9.418, 10.65], [4.306, 7.221, 16.727], [2.032, 4.522, 5.733], [5.635, 9.137, 12.708], [7.525, 9.002, 9.586], [0.21, 8.219, 5.939], [8.929, 2.28, 9.396], [8.786, 9.761, 6.782], [3.719, 5.406, 9.486], [6.623, 9.384, 8.206], [3.448, 2.837, 8.951], [7.683, 5.137, 8.613], [5.962, 7.744, 11.978], [4.848, 4.446, 7.334], [6.923, 8.059, 5.856], [3.56, 4.6, 5.081], [9.858, 6.836, 9.267], [4.609, 6.856, 11.626], [0.083, 6.417, 7.845], [1.496, 10.386, 9.335], [8.781, 2.547, 7.806], [7.742, 10.403, 10.407], [2.463, 5.191, 11.69], [0.818, 9.282, 12.15], [9.738, 9.529, 12.289], [0.452, 0.403, 5.678], [0.35, 3.752, 10.766], [10.4, 6.648, 6.235], [6.131, 1.59, 6.359], [0.505, 6.472, 10.378], [6.998, 6.89, 12.912], [1.228, 3.154, 5.284], [0.879, 5.2, 11.34], [7.602, 1.926, 6.918], [0.953, 1.858, 6.245], [9.015, 8.271, 9.285], [5.069, 4.354, 5.728], [8.71, 5.78, 9.662], [6.649, 8.016, 10.508], [5.024, 4.28, 11.55], [2.431, 1.623, 6.854], [10.278, 2.245, 7.299], [10.2, 2.296, 10.43], [7.812, 1.091, 11.496], [3.51, 1.493, 8.047], [5.62, 2.829, 5.407], [5.017, 1.381, 7.513], [5.754, 8.018, 16.634], [6.536, 3.842, 11.113], [8.871, 6.285, 5.749], [3.976, 5.456, 11.101], [0.834, 1.294, 9.862], [7.275, 6.494, 6.09], [7.738, 4.469, 12.002], [0.596, 6.738, 13.849], [2.263, 4.556, 7.345], [8.531, 4.134, 7.674], [6.699, 2.216, 11.187], [10.399, 9.663, 6.611], [6.222, 5.468, 5.335], [3.064, 0.186, 8.856], [1.194, 7.853, 12.816], [7.186, 9.444, 6.671], [2.192, 6.642, 18.003], [3.986, 10.154, 23.907], [2.474, 9.229, 17.635], [9.618, 0.247, 13.932], [9.223, 2.507, 21.905], [7.482, 7.714, 23.861], [7.488, 10.156, 23.909], [5.734, 3.755, 23.489], [5.782, 2.455, 19.81], [7.485, 1.096, 22.384], [0.456, 8.354, 16.625], [7.552, 1.121, 20.037], [3.984, 2.461, 23.856], [0.429, 10.069, 17.865], [3.989, 6.341, 22.383], [9.236, 10.477, 22.095], [3.896, 4.135, 16.604], [3.983, 4.904, 23.915], [0.76, 9.323, 19.618], [2.229, 2.501, 21.904], [0.489, 4.901, 23.919], [9.23, 7.755, 21.904], [5.738, 10.478, 22.092], [9.39, 1.292, 18.072], [9.429, 2.255, 14.799], [7.467, 3.577, 17.438], [2.307, 2.554, 19.808], [7.373, 6.616, 20.227], [0.46, 1.82, 20.315], [5.738, 9.006, 23.481], [5.731, 2.504, 21.901], [3.821, 5.259, 18.186], [7.484, 4.906, 23.919], [9.138, 2.49, 19.783], [4.301, 3.672, 19.403], [0.479, 2.459, 23.86], [9.232, 3.756, 23.494], [5.606, 7.565, 19.763], [5.737, 5.225, 22.099], [3.942, 1.269, 20.238], [7.485, 6.344, 22.389], [3.907, 6.491, 20.168], [5.65, 1.078, 18.296], [2.239, 9.003, 23.482], [0.489, 6.338, 22.387], [7.559, 0.325, 17.856], [7.634, 0.638, 13.094], [2.245, 7.75, 21.897], [7.478, 2.463, 23.862], [3.992, 7.712, 23.855], [9.237, 5.229, 22.107], [2.169, 7.943, 19.754], [3.985, 1.092, 22.382], [0.442, 5.508, 18.386], [0.74, 6.497, 20.173], [5.534, 9.282, 15.667], [2.036, 1.168, 18.378], [0.494, 7.709, 23.854], [2.305, 2.445, 14.699], [2.237, 5.223, 22.097], [9.236, 9.008, 23.487], [8.858, 9.32, 17.738], [9.185, 6.356, 17.674], [0.487, 10.15, 23.912], [7.701, 5.261, 18.678], [3.812, 0.103, 18.396], [0.336, 4.245, 16.708], [2.234, 10.475, 22.093], [0.484, 1.091, 22.386], [2.235, 3.755, 23.489], [7.174, 0.988, 15.947], [5.738, 7.754, 21.897], [9.571, 6.968, 14.406], [9.369, 1.684, 11.716], [2.39, 7.77, 16.251], [6.083, 10.397, 14.202], [8.994, 7.844, 16.257], [7.638, 3.009, 15.576], [5.941, 3.084, 14.582], [2.83, 8.88, 14.951], [6.085, 8.79, 18.108], [8.305, 5.682, 13.292], [2.616, 0.299, 14.752], [8.771, 9.47, 15.013], [9.59, 4.35, 19.293], [4.259, 2.628, 15.429], [1.624, 6.478, 15.043], [7.082, 7.203, 16.216], [4.397, 0.969, 13.933], [4.005, 9.037, 19.751], [1.97, 4.237, 18.881], [8.081, 4.784, 14.736], [0.722, 0.572, 15.787], [3.741, 0.929, 16.413], [0.643, 2.611, 15.84], [7.303, 3.73, 20.008]]}, "structure_after_r2SCAN": {"cell_angstrom": [10.5, 10.5, 29.0], "elements": "O O O O O O Si O O O O Si O Si O O O O O O Si Si O O O Si O O Si Si O O Si O O O Si Si O O O Si O Si O Si O O O O O Si Si Si O O Si Si O Si O Si O Si O O O Si O O O Si O O O Hf O O O Hf Hf Hf O O O Hf Hf O O O O O O O O O O O Hf O O Hf O Hf O Hf O O Hf Hf O O Hf O O Hf Hf Hf O O O O O Hf Hf Hf O O O O O O Hf O O O Hf Hf O O Hf Hf O O O O Ti Sn Sn Sn O O O Ti Sn O O Sn O O O O O O O O Sn O", "tags": "100011010110110101000100011010111101001101001011100110001101101100100010121122221211212212122221111112212112212121122112222121111212211211122212111111111111111111111111", "positions_angstrom": [[0.027, 5.301, 12.673], [0.661, 9.747, 8.057], [6.392, 0.08, 5.792], [7.056, 6.276, 7.682], [5.506, 5.709, 18.076], [6.608, 4.311, 9.492], [3.548, 4.322, 8.304], [1.122, -0.103, 12.979], [1.014, 5.761, 5.434], [1.448, 9.266, 10.536], [4.079, 7.104, 16.461], [2.032, 4.522, 5.733], [5.612, 9.015, 12.623], [7.512, 8.939, 9.556], [0.21, 8.219, 5.939], [8.902, 2.215, 9.372], [8.786, 9.761, 6.782], [3.688, 5.42, 9.459], [6.623, 9.384, 8.206], [3.448, 2.837, 8.951], [7.683, 5.137, 8.613], [5.912, 7.636, 11.884], [4.848, 4.446, 7.334], [6.923, 8.059, 5.856], [3.56, 4.6, 5.081], [9.856, 6.803, 9.261], [4.531, 6.803, 11.569], [0.083, 6.417, 7.845], [1.511, 10.337, 9.319], [8.781, 2.547, 7.806], [7.719, 10.344, 10.329], [2.427, 5.068, 11.644], [0.71, 9.129, 11.986], [9.627, 9.362, 12.084], [0.452, 0.403, 5.678], [0.331, 3.659, 10.661], [10.4, 6.648, 6.235], [6.131, 1.59, 6.359], [0.521, 6.386, 10.325], [6.909, 6.702, 12.764], [1.228, 3.154, 5.284], [0.852, 5.085, 11.256], [7.602, 1.926, 6.918], [0.953, 1.858, 6.245], [9.009, 8.229, 9.253], [5.069, 4.354, 5.728], [8.702, 5.759, 9.676], [6.624, 7.923, 10.431], [4.977, 4.214, 11.484], [2.431, 1.623, 6.854], [10.278, 2.245, 7.299], [10.171, 2.203, 10.404], [7.729, 1.046, 11.385], [3.51, 1.493, 8.047], [5.62, 2.829, 5.407], [5.017, 1.381, 7.513], [5.523, 7.896, 16.348], [6.47, 3.75, 11.021], [8.871, 6.285, 5.749], [3.928, 5.394, 11.07], [0.821, 1.207, 9.882], [7.275, 6.494, 6.09], [7.717, 4.256, 11.912], [0.458, 6.586, 13.678], [2.263, 4.556, 7.345], [8.531, 4.134, 7.674], [6.594, 2.124, 11.005], [10.399, 9.663, 6.611], [6.222, 5.468, 5.335], [3.064, 0.186, 8.856], [1.056, 7.701, 12.66], [7.186, 9.444, 6.671], [1.931, 6.485, 17.672], [3.689, 9.929, 23.533], [2.212, 9.102, 17.272], [9.483, 0.099, 13.73], [8.925, 2.282, 21.531], [7.185, 7.489, 23.487], [7.191, 9.931, 23.536], [5.436, 3.53, 23.115], [5.513, 2.272, 19.442], [7.188, 0.871, 22.01], [0.202, 8.192, 16.298], [7.284, 0.918, 19.658], [3.686, 2.236, 23.482], [0.159, 9.909, 17.538], [3.691, 6.116, 22.01], [8.938, 10.252, 21.722], [3.607, 4.05, 16.185], [3.686, 4.679, 23.541], [0.53, 9.156, 19.277], [1.931, 2.276, 21.53], [0.191, 4.676, 23.545], [8.933, 7.53, 21.53], [5.44, 10.253, 21.718], [9.141, 1.096, 17.72], [9.246, 2.09, 14.578], [7.206, 3.261, 17.237], [2.005, 2.374, 19.443], [7.101, 6.405, 19.878], [0.171, 1.618, 19.939], [5.441, 8.781, 23.108], [5.434, 2.279, 21.527], [3.544, 5.077, 17.832], [7.186, 4.68, 23.545], [8.863, 2.314, 19.418], [4.023, 3.445, 18.97], [0.181, 2.234, 23.486], [8.935, 3.53, 23.12], [5.33, 7.343, 19.416], [5.44, 5.0, 21.726], [3.638, 1.08, 19.86], [7.188, 6.119, 22.015], [3.624, 6.269, 19.802], [5.389, 0.835, 17.975], [1.942, 8.778, 23.108], [0.192, 6.113, 22.013], [7.303, 0.11, 17.601], [7.506, 0.585, 12.945], [1.947, 7.525, 21.523], [7.181, 2.237, 23.488], [3.695, 7.486, 23.481], [8.939, 5.004, 21.733], [1.897, 7.746, 19.424], [3.688, 0.867, 22.008], [0.167, 5.347, 18.029], [0.444, 6.312, 19.809], [5.243, 9.257, 15.536], [1.733, 1.034, 17.984], [0.196, 7.484, 23.48], [2.089, 2.293, 14.364], [1.94, 4.998, 21.723], [8.939, 8.782, 23.113], [8.627, 9.129, 17.449], [8.875, 6.152, 17.32], [0.189, 9.925, 23.539], [7.43, 5.053, 18.384], [3.54, -0.048, 18.054], [0.057, 4.079, 16.359], [1.936, 10.25, 21.719], [0.187, 0.866, 22.012], [1.937, 3.529, 23.116], [6.941, 0.849, 15.677], [5.441, 7.528, 21.523], [9.421, 6.83, 14.176], [9.304, 1.595, 11.665], [2.192, 7.655, 15.978], [5.984, 10.304, 14.076], [8.732, 7.692, 15.965], [7.466, 2.839, 15.337], [5.786, 3.008, 14.319], [2.655, 8.725, 14.635], [5.951, 8.557, 17.844], [8.201, 5.512, 13.177], [2.485, 0.15, 14.486], [8.488, 9.331, 14.726], [9.337, 4.165, 18.944], [4.056, 2.536, 15.055], [1.487, 6.279, 14.847], [6.81, 7.116, 15.784], [4.268, 0.838, 13.676], [3.745, 8.824, 19.35], [1.693, 4.069, 18.518], [7.952, 4.66, 14.65], [0.519, 0.385, 15.476], [3.503, 0.882, 16.127], [0.484, 2.424, 15.592], [7.029, 3.542, 19.731]]}, "run_times": ["melt and quench of 2 cells with the learned potential PET-MAD, 64 runs (168 atoms): 2,033 to 5,583 s each on 4 vCPUs (AMD EPYC, Intel Xeon).", "r²SCAN relaxation, 127 runs (168 atoms): 109 to 1,089 s each on 16 vCPUs (AMD EPYC, Intel Xeon).", "HSE06 single point, 3 runs (168 atoms): 490 to 1,494 s each on 16 vCPUs (AMD EPYC, Intel Xeon)."]}